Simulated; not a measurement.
{"property": "core-level binding energies and their shifts (XPS)", "surface": "Ir(111), with a quarter layer of O in fcc hollows (2×2)", "species": "MeOH (methanol), adsorbed whole. Its O is bonded to 1 Ir of the surface. It donates 1 hydrogen bond.", "structure_from": "r²SCAN+rVV10 in our DFT code relaxed it, after a search with a learned potential. It's the lowest structure found in which the adsorbate stays whole, and its reactions, which may lead lower, weren't searched for. In that functional it lies at -1.07 eV from the clean slab and the free adsorbate.", "series": ["Core levels after adsorption of water and the alcohols, ROH, on Ir(111), with a quarter layer of O in fcc hollows (2×2), changing the group R", "Core levels after adsorption of MeOH on metals with adsorbed O, changing the metal, with its usual cover of O"], "slab": "The slab was cut from the bulk crystal, with 4 atomic layers. The lowest 2 are held at the bulk's places. Here its cell has 64 Ir, 5 O, C and 4 H in all, on 1.02 nm², which makes 0.98 of the added species per nm².", "definition": "A binding energy is the energy that takes one electron out of that atom's core shell, with the other electrons relaxed and the nuclei held, as in the main line of an X-ray photoelectron spectrum (XPS). It counts from the Fermi level. For a shift from a gas, the clean face's work function is added. A shift is this line less the other, so that a positive one is a higher binding energy. Its initial-state part is the change in the depth of the shell's Kohn–Sham level without a hole, and its final-state part is the rest, which is negative where the hole is better screened. Satellites, multiplets and vibrations are left out.", "method": "Plane-wave PAW DFT in VASP 6.6.1, in r²SCAN, RPBE and PBEsol, all on that one structure, with a cutoff of 450 eV, real-space projectors, Gaussian smearing of 0.15 eV, a shifted 3×3 mesh, and the Coulomb kernel cut off across the vacuum. The PAW files are Ir, O, C and H. Each energy is the difference of two self-consistent total energies, with and without the hole (ΔSCF). The hole is spherical and has no spin, and the rest of the core is frozen. The runs have no spin. The electron goes to the Fermi level. Our own classical correction, for a charge and its mirror image with the calculated dipole, takes out the repulsion of the hole's periodic images. Charges are Bader's, from critic2, and count the hole's own. They're only a rough guide to a shift, since a hole makes its atom's basin swell, and the border between two atoms of one element moves easily. So a species' gain of Bader electrons overstates what the hole draws from the slab, most of all where its atom is bonded to the surface. A bond here is a distance within about 0.4 Å of the sum of two covalent radii.", "scale": "The calculation gives only differences, so each functional is made to match one measured line of each element, which no shift depends on: O 1s at 539.9 eV in H2O gas (as given by Ozaki et al., 2016); C 1s at 290.84 eV in CH4 gas (as given by Wang and Chong, 2025); Ir 4f7/2 at 60.8 eV from the Fermi level in iridium (as given by the X-Ray Data Booklet).", "known_errors": "Our lab check was on faces of metals, clean and with atoms or small molecules. r²SCAN missed 19 measured shifts of the substrate's own top atoms by 0.07 eV on average, or 20% of their mean size (RPBE by 0.06 eV and PBEsol by 0.06 eV), and by 0.1 at most, and had the right sign in 15 of the 15 of 0.2 eV or more. It missed 34 binding energies by 0.20 eV on average, or 0.05% (RPBE by 0.26 eV and PBEsol by 0.27 eV), and by 0.7 at most. In a change of those from one species or surface to another it missed by 0.29 eV, or 23% of the changes' mean size. That met our own marks. On the molecules by which we chose the PAW files, r²SCAN's shifts differed on average from those of all-electron PySCF, whose whole core relaxes, by 0.03 eV for O (2%; 8 molecules; 0.05 eV in the final-state part alone) and 0.05 eV for C (1%; 10 molecules; 0.03 eV in the final-state part alone). No all-electron calculation has tested the frozen core of Ir. In tests on Al, Cu or Ru, a line moved by 0.02 eV on average and 0.07 at most with the holes twice as far apart, at the same coverage (6 holes, in PBEsol); by 0.01 eV on average and 0.02 at most with a finer k-mesh (6 holes, in PBEsol); by 0.04 eV on average and 0.14 at most with a cutoff of 600 eV and exact projectors (6 holes, in r²SCAN). At the top of a tall species the holes' distance moved one by 0.11 eV. No thicker slab of a metal was tested. No shift of a surface species from a free molecule was checked against measurements, and such a one also has the error of the face's vacuum level. The lines are for this coverage, and include the field of the species in the other cells. In three PBEsol tests outside metals, a quarter of the coverage moved a line by 0.14 to 0.37 eV, or 14 to 27% of the species' change to the vacuum level. A line also depends on its structure: bonds 0.02 Å shorter moved one molecule's Hf 4f by 0.22 eV.", "substrate": {"about": "Its own lines are of a hole in a supercell of 64 atoms of the bulk crystal, at the slab's calculated lattice. The scales' crystals have lattices of their own, so even a pure metal's line can differ a little from the one that sets its scale.", "binding_energy_eV": {"Ir 4f7/2": {"r²SCAN": 60.81, "RPBE": 60.81, "PBEsol": 60.81}}, "clean_face's_work_function_eV": {"r²SCAN": 5.71, "RPBE": 5.47, "PBEsol": 5.73}, "work_function_with_the_species_in_r²SCAN_eV": 4.86}, "lines": [{"line": "O 1s", "atom": "O1", "which_is": "O in MeOH, bonded to H and C, and to Ir of the surface", "atoms_like_it_with_itself": 1, "bond_lengths_ang": {"H": [0.97], "C": [1.45], "surface Ir": [2.2]}, "hydrogen_bonds": ["donated to O, 2.15 Å from the H"], "height_over_the_clean_face's_outermost_heavy_atom_ang": 1.0, "binding_energy_eV": {"r²SCAN": 533.01, "RPBE": 533.05, "PBEsol": 533.06}, "shifts": [{"from": "free MeOH's O bonded to H and C", "eV": {"r²SCAN": -0.38, "RPBE": -0.57, "PBEsol": -0.39}, "initial-state_part_in_r²SCAN_eV": 2.96, "final-state_part_in_r²SCAN_eV": -3.34}], "in_r²SCAN": {"bader_charge_without_and_with_the_hole_e": [-1.16, -0.77], "species'_gain_of_bader_electrons_with_the_hole": 0.33, "correction_for_the_hole's_images_already_included_eV": -0.05}}, {"line": "C 1s", "atom": "C2", "which_is": "C in MeOH, bonded to 3 H and O", "atoms_like_it_with_itself": 1, "bond_lengths_ang": {"H": [1.09, 1.09, 1.09], "O": [1.45]}, "height_over_the_clean_face's_outermost_heavy_atom_ang": 1.9, "binding_energy_eV": {"r²SCAN": 286.03, "RPBE": 286.05, "PBEsol": 285.94}, "shifts": [{"from": "free MeOH's C bonded to 3 H and O", "eV": {"r²SCAN": -0.76, "RPBE": -0.91, "PBEsol": -0.81}, "initial-state_part_in_r²SCAN_eV": 1.59, "final-state_part_in_r²SCAN_eV": -2.35}], "in_r²SCAN": {"bader_charge_without_and_with_the_hole_e": [0.42, -0.64], "species'_gain_of_bader_electrons_with_the_hole": 0.33, "correction_for_the_hole's_images_already_included_eV": -0.13}}, {"line": "Ir 4f7/2", "atom": "Ir3", "which_is": "surface Ir bonded to 9 Ir, and to O of the species", "atoms_like_it_with_itself": 1, "bond_lengths_ang": {"Ir": "2.70 to 2.73", "species O": [2.2]}, "height_over_the_clean_face's_outermost_heavy_atom_ang": -1.2, "binding_energy_eV": {"r²SCAN": 60.47, "RPBE": 60.46, "PBEsol": 60.48}, "shifts": [{"from": "the substrate's own line", "eV": {"r²SCAN": -0.34, "RPBE": -0.35, "PBEsol": -0.33}, "initial-state_part_in_r²SCAN_eV": -0.36, "final-state_part_in_r²SCAN_eV": 0.02}], "in_r²SCAN": {"bader_charge_without_and_with_the_hole_e": [0.12, -0.04], "correction_for_the_hole's_images_already_included_eV": 0.0}}], "agreement_of_the_functionals": {"shifts_whose_sign_they_agree_on": 3, "shifts_whose_sign_they_disagree_on": 0, "their_mean_span": "0.12 eV, or 24% of the shifts' mean size"}, "clean_face's_top_atoms'_binding_energies_in_r²SCAN_eV": ["O bonded to 3 Ir, 0.0 Å deep: 530.22", "Ir bonded to O and 9 Ir, 1.2 Å deep: 60.71", "Ir bonded to 9 Ir, 1.3 Å deep: 60.08", "Ir bonded to 12 Ir, 3.4 Å deep: 60.88"], "structure": {"about": "In Å, with z along the outward normal. The atoms with lines are numbered, and the rest of the species and the slab's nearest atoms follow.", "cell_ang": [[10.844, 0.0, 0.0], [-5.422, 9.391, 0.0], [0.0, 0.0, 21.0]], "atoms": ["O1 0.00 0.00 0.00", "C2 0.99 0.43 0.96", "Ir3 0.31 0.02 -2.18", "H 0.61 0.24 1.96", "H 1.88 -0.17 0.77", "H 1.23 1.49 0.82", "H -0.81 0.52 0.12", "O -2.36 1.56 -0.94", "O 3.04 1.59 -0.97", "Ir 1.66 0.80 -4.39", "Ir 0.32 -1.54 -4.39", "Ir -1.03 0.80 -4.41", "Ir -1.11 -2.31 -2.18", "Ir -2.42 -0.05 -2.19", "Ir 1.73 -2.30 -2.17", "Ir -0.99 2.42 -2.18", "Ir 3.04 -0.05 -2.17", "Ir 1.62 2.41 -2.17", "O 0.31 -3.10 -0.97"]}, "run_times": ["the ground state of a slab in VASP, in PBEsol and then RPBE and then r²SCAN (74 atoms): 1,703 s on 16 vCPUs (Intel Xeon).", "a core hole of a slab in VASP, in PBEsol and then RPBE and then r²SCAN, 3 runs (74 atoms): 2,212 to 3,129 s each on 16 vCPUs (AMD EPYC, Intel Xeon)."]}